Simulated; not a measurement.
{"material": "KTa₀.₂₅Nb₀.₇₅O₃/YLuO₃ on PrScO₃(001)", "family": "junctions of perovskite oxides", "design": {"substrate": "PrScO3", "face": "001", "first": "KTa0.25Nb0.75O3", "second": "YLuO3"}, "junction": "KTa₀.₂₅Nb₀.₇₅O₃/YLuO₃ on PrScO₃(001)", "structure": "perovskite", "substrate": "PrScO₃", "face": "(001)", "method": {"program": "dft", "version": "0.2.0 for most permittivities and relaxations of superlattices for the spin–orbit shift of a valence edge with Lu 4f", "settings": "PAW at 520 eV. Each layer is relaxed in r²SCAN as a strained bulk crystal. Its band edges are those of a dielectric-dependent hybrid, which is PBE0 with its share of exact exchange set once to the inverse of the layer's electronic permittivity in r²SCAN. r²SCAN adds the shifts from a finer k-mesh and from spin–orbit coupling. The potentials at the atoms of an r²SCAN superlattice line up the two layers, whose middles are held while the interfaces relax, and the barriers are the mean of its two interfaces'. Its mesh is 2×2×2 wherever r²SCAN's shifts on that are within 0.02 eV of those on the hybrids' usual mesh."}, "check_against_measurements": {"summary": "The barrier for holes was compared with five measured junctions (Schafranek et al., 2011; Treske et al., 2015; Baniecki et al., 2017; Kim et al., 2019; Hoffmann et al., 2026), which are too few for a verdict. Two of the five are photoemission values that their authors think 0.3 and 0.4 eV too small, and two more junctions were left out since laboratories disagree. Its mean error was 0.58 eV in a value, more than the measured values' mean size of 0.34 eV, and 0.43 eV in a change between two junctions, which beats predicting no change (0.73 eV) only through one of the five. Two barriers calculated as 1.1 eV were measured as 0.16 and 0.30 eV, and one calculated as −0.54 eV as 0.15 eV. HSE06, which hadn't been chosen beforehand, did better on the same five, with 0.37 eV in a value and 0.16 eV in a change. The barrier for electrons did worse than predicting no change, with a mean error of 1.2 eV on six junctions, whose values were derived from valence offsets and gaps, or from tunnelling fits that their authors call underestimates (Kim et al., 2017 and 2019; Cho et al., 2021). Alloys and the gaps are unchecked.", "properties": {"barrier for holes": {"bar": "missed, with too few cases, an error in a change of 0.43 eV, against a bar of 0.35 and 0.73 for predicting no change, and an error in a value of 0.58 eV, against a bar of 0.17", "least_change_taken_as_resolved": "0.75 eV"}}, "failed": {"barrier for electrons": "an error in a change of 0.83 eV, against a bar of 0.13 and 0.27 for predicting no change"}}, "warnings": "An alloy is one small ordered cell, the interfaces are undoped, and the atoms don't vibrate. Whether a layer could be grown, or would relax its strain, separate or take another structure, is untested. Each bulk layer keeps a centre of inversion, so a ferroelectric is calculated unpolarised. The superlattice's free planes can polarise. In five junctions with a titanate, barring their moves in the plane changed the r²SCAN line-up by up to 0.05 eV. Relaxed in the DFT code's r²SCAN, eleven alloys' lattice constants lay from 0.1% below to 0.8% above the interpolated ones, so an alloy's strains can be out by that much. Two B cations in equal amounts are in rock-salt order, whose gap may be far from a random alloy's. The layers share an AO plane at one interface and a BO₂ plane at the other, and the barriers are the mean of the two. Those planes leave no charge even where the cations' valences differ, so any electron gas is left out.", "definitions": "The barrier for electrons is the second layer's conduction edge less the first's, and that for holes is the first's valence edge less the second's. Of the four methods, the last is the result. The substrate only sets the lattice in the plane. Strain is positive under tension, against a lattice that in an alloy is interpolated linearly between calculated ones.", "barriers_from_the_first_layer_into_the_second_eV": {"r²SCAN": {"electrons": 3.46, "holes": -0.652}, "HSE06": {"electrons": 3.449, "holes": -0.353}, "dielectric-dependent hybrid": {"electrons": 3.584, "holes": 0.002}, "that hybrid with spin–orbit coupling": {"electrons": 3.603, "holes": -0.026}}, "calculated_alignment": "between straddling and staggered, as one barrier is under 0.1 eV", "layers": [{"material": "KTa₀.₂₅Nb₀.₇₅O₃", "is_an_ordered_model_of_an_alloy": true, "strains_along_the_cell_vectors_in_the_plane_percent": [1.04, 1.04], "principal_strains_in_the_plane_percent": [1.04, 1.04], "strain_along_the_growth_percent": -0.37, "mean_bonds_A": {"Ta–O": 2.006, "Nb–O": 2.009}, "mean_B_O_B_angles_degrees": {"in the plane": 180.0, "across the plane": 180.0}, "electronic_permittivity_r2scan": 5.57, "share_of_exact_exchange": 0.18, "orbitals_of_the_edges_r2scan": {"valence": {"O 2p": 1.0}, "conduction": {"Ta 5d": 0.016, "Nb 4d": 0.983}}, "gap_eV": {"r²SCAN": 1.928, "HSE06": 2.809, "dielectric-dependent hybrid": 2.966, "that hybrid with spin–orbit coupling": 2.945}, "structure_before_relaxing_A": {"symbols": ["O", "O", "O", "O", "O", "O", "O", "O", "O", "O", "O", "O", "Ta", "Nb", "Nb", "Nb", "K", "K", "K", "K"], "cell": [[5.708, 0.0, 0.0], [0.0, 5.708, 0.0], [0.0, 0.0, 7.939351]], "positions": [[1.2843, 1.5697, -0.198481], [4.1383, 1.2843, 0.198481], [1.5697, 4.4237, -0.198481], [4.4237, 4.1383, 0.198481], [0.285404, 0.0, 1.984838], [2.568596, 2.854, 1.984838], [1.2843, 1.5697, 4.168156], [4.1383, 1.2843, 3.771194], [1.5697, 4.4237, 4.168156], [4.4237, 4.1383, 3.771194], [-0.285404, 0.0, 5.954513], [3.139404, 2.854, 5.954513], [0.0, 0.0, 0.0], [2.854, 2.854, 0.0], [0.0, 0.0, 3.969675], [2.854, 2.854, 3.969675], [2.854, 0.0, 1.984838], [0.0, 2.854, 1.984838], [2.854, 0.0, 5.954513], [0.0, 2.854, 5.954513]]}, "structure_after_relaxing_A": {"symbols": ["O", "O", "O", "O", "O", "O", "O", "O", "O", "O", "O", "O", "Ta", "Nb", "Nb", "Nb", "K", "K", "K", "K"], "cell": [[5.708, 0.0, 0.0], [0.0, 5.708, 0.0], [1.6e-05, -2.4e-05, 7.959328]], "positions": [[1.424886, 1.424833, 7.959283], [4.283187, 1.424853, 3.7e-05], [1.424829, 4.283124, 7.959291], [4.28313, 4.283143, 4.5e-05], [7.4e-05, 1.5e-05, 1.989374], [2.853935, 2.853996, 1.988598], [1.427341, 1.427294, 3.979702], [4.280713, 1.427274, 3.979636], [1.427303, 4.280702, 3.979692], [4.280675, 4.280682, 3.979626], [5.707942, -3.8e-05, 5.969955], [2.854081, 2.853981, 5.97073], [-0.0, -0.0, 0.0], [2.854, 2.854, 0.0], [8e-06, -1.2e-05, 3.979664], [2.854008, 2.853988, 3.979664], [2.853917, -9e-05, 1.992998], [9.4e-05, 2.85391, 1.992944], [2.854099, 6.7e-05, 5.96633], [-7.8e-05, 2.854067, 5.966384]]}}, {"material": "YLuO₃", "is_an_ordered_model_of_an_alloy": false, "strains_along_the_cell_vectors_in_the_plane_percent": [-0.8, -0.8], "principal_strains_in_the_plane_percent": [-0.8, -0.8], "strain_along_the_growth_percent": 1.64, "mean_bonds_A": {"Lu–O": 2.205}, "warning": "The check against measurements took every spin–orbit shift from r²SCAN, so it doesn't test this layer's valence edge's, which is the hybrid's own.", "spin_orbit_shift_of_the_valence_edge": {"method": "the dielectric-dependent hybrid, in the DFT code's", "k_mesh": [2, 2, 2], "eV": 0.03}, "mean_B_O_B_angles_degrees": {"in the plane": 136.5, "across the plane": 131.4}, "electronic_permittivity_r2scan": 4.13, "share_of_exact_exchange": 0.242, "orbitals_of_the_edges_r2scan": {"valence": {"O 2p": 0.724, "Lu 5p": 0.008, "Lu 4f": 0.267}, "conduction": {"O 2s": 0.206, "O 2p": 0.037, "Lu 5s": 0.011, "Lu 6s": 0.166, "Lu 5d": 0.051, "Y 4s": 0.011, "Y 5s": 0.323, "Y 4d": 0.195}}, "gap_eV": {"r²SCAN": 4.736, "HSE06": 5.905, "dielectric-dependent hybrid": 6.553, "that hybrid with spin–orbit coupling": 6.522}, "structure_before_relaxing_A": {"symbols": ["O", "O", "O", "O", "O", "O", "O", "O", "O", "O", "O", "O", "Lu", "Lu", "Lu", "Lu", "Y", "Y", "Y", "Y"], "cell": [[5.708, 0.0, 0.0], [0.0, 5.708, 0.0], [0.0, 0.0, 8.176282]], "positions": [[1.2843, 1.5697, -0.204417], [4.1383, 1.2843, 0.204417], [1.5697, 4.4237, -0.204417], [4.4237, 4.1383, 0.204417], [0.285387, 0.0, 2.04407], [2.568613, 2.854, 2.04407], [1.2843, 1.5697, 4.292558], [4.1383, 1.2843, 3.883724], [1.5697, 4.4237, 4.292558], [4.4237, 4.1383, 3.883724], [-0.285387, 0.0, 6.132211], [3.139387, 2.854, 6.132211], [0.0, 0.0, 0.0], [2.854, 2.854, 0.0], [0.0, 0.0, 4.088141], [2.854, 2.854, 4.088141], [2.854, 0.0, 2.04407], [0.0, 2.854, 2.04407], [2.854, 0.0, 6.132211], [0.0, 2.854, 6.132211]]}, "structure_after_relaxing_A": {"symbols": ["O", "O", "O", "O", "O", "O", "O", "O", "O", "O", "O", "O", "Lu", "Lu", "Lu", "Lu", "Y", "Y", "Y", "Y"], "cell": [[5.708, 0.0, 0.0], [0.0, 5.708, 0.0], [0.0, 0.0, 8.270499]], "positions": [[1.087577, 1.768605, 7.624085], [3.941577, 1.085395, 0.646414], [1.766423, 4.622605, 7.624085], [4.620423, 3.939395, 0.646414], [0.832178, 0.424238, 2.067625], [2.021822, 3.278238, 2.067625], [1.087577, 1.768605, 4.781664], [3.941577, 1.085395, 3.488835], [1.766423, 4.622605, 4.781664], [4.620423, 3.939395, 3.488835], [4.875822, -0.424238, 6.202874], [3.686178, 2.429762, 6.202874], [0.0, 0.0, -0.0], [2.854, 2.854, -0.0], [-0.0, 0.0, 4.135249], [2.854, 2.854, 4.135249], [2.963761, -0.299067, 2.067625], [-0.109761, 2.554933, 2.067625], [2.744239, 0.299067, 6.202874], [0.109761, 3.153067, 6.202874]]}}], "superlattice": {"thicknesses_A": {"KTa₀.₂₅Nb₀.₇₅O₃": 21.9, "YLuO₃": 26.9}, "atoms_held": [1, 3, 6, 8, 11, 14, 17, 20, 23, 26, 29, 31, 34, 36, 39, 42, 45, 48, 51, 53, 56, 59, 63, 66, 70, 73, 76, 79, 82, 85, 89, 92, 95, 98, 102, 105, 108, 111, 115, 118], "structure_before_relaxing_A": {"symbols": ["O", "O", "O", "O", "O", "O", "O", "O", "O", "O", "O", "O", "O", "O", "O", "O", "O", "O", "O", "O", "O", "O", "O", "O", "O", "O", "O", "O", "O", "O", "O", "O", "O", "Ta", "Ta", "Ta", "Nb", "Nb", "Nb", "Nb", "Nb", "Nb", "Nb", "Nb", "K", "K", "K", "K", "K", "K", "K", "K", "K", "K", "K", "O", "O", "O", "O", "O", "O", "O", "O", "O", "O", "O", "O", "O", "O", "O", "O", "O", "O", "O", "O", "O", "O", "O", "O", "O", "O", "O", "O", "O", "O", "O", "O", "O", "O", "O", "O", "O", "O", "O", "Lu", "Lu", "Lu", "Lu", "Lu", "Lu", "Lu", "Lu", "Lu", "Lu", "Lu", "Lu", "Lu", "Y", "Y", "Y", "Y", "Y", "Y", "Y", "Y", "Y", "Y", "Y", "Y", "Y"], "cell": [[5.708, 0.0, 0.0], [0.0, 5.708, 0.0], [4.4e-05, -6.6e-05, 48.767274]], "positions": [[1.424914, 1.424791, 48.767229], [1.424886, 1.424833, 7.959283], [1.424902, 1.424809, 15.918611], [4.283203, 1.424829, 7.959365], [4.283219, 1.424805, 15.918693], [1.424857, 4.283082, 48.767237], [1.424829, 4.283124, 7.959291], [1.424845, 4.2831, 15.918619], [4.283146, 4.283119, 7.959373], [4.283162, 4.283095, 15.918701], [7.4e-05, 1.5e-05, 1.989374], [9e-05, -9e-06, 9.948702], [0.000106, 5.707967, 17.90803], [2.853935, 2.853996, 1.988598], [2.853951, 2.853972, 9.947926], [2.853967, 2.853948, 17.907254], [1.427341, 1.427294, 3.979702], [1.427357, 1.42727, 11.93903], [1.427373, 1.427246, 19.898358], [4.280713, 1.427274, 3.979636], [4.280729, 1.42725, 11.938964], [4.280745, 1.427226, 19.898292], [1.427303, 4.280702, 3.979692], [1.427319, 4.280678, 11.93902], [1.427335, 4.280654, 19.898348], [4.280675, 4.280682, 3.979626], [4.280691, 4.280658, 11.938954], [4.280707, 4.280634, 19.898282], [5.707942, 5.707962, 5.969955], [5.707958, 5.707938, 13.929283], [2.854081, 2.853981, 5.97073], [2.854097, 2.853957, 13.930058], [2.854113, 2.853933, 21.889386], [0.0, -0.0, -0.0], [1.6e-05, 5.707976, 7.959328], [3.2e-05, 5.707952, 15.918656], [2.854016, 2.853976, 7.959328], [2.854032, 2.853952, 15.918656], [8e-06, 5.707988, 3.979664], [2.4e-05, 5.707964, 11.938992], [4e-05, 5.70794, 19.89832], [2.854008, 2.853988, 3.979664], [2.854024, 2.853964, 11.938992], [2.85404, 2.85394, 19.89832], [2.853917, 5.70791, 1.992998], [2.853933, 5.707886, 9.952326], [2.853949, 5.707862, 17.911654], [9.4e-05, 2.85391, 1.992944], [0.00011, 2.853886, 9.952272], [0.000126, 2.853862, 17.9116], [2.854099, 6.7e-05, 5.96633], [2.854115, 4.3e-05, 13.925658], [5.707922, 2.854067, 5.966384], [5.707938, 2.854043, 13.925712], [5.707954, 2.854019, 21.88504], [1.087621, 1.768539, 23.309363], [1.087621, 1.768539, 31.579862], [1.087621, 1.768539, 39.850361], [3.941621, 1.085329, 24.602191], [3.941621, 1.085329, 32.87269], [3.941621, 1.085329, 41.143189], [3.941577, 1.085395, 0.646414], [1.766467, 4.622539, 23.309363], [1.766467, 4.622539, 31.579862], [1.766467, 4.622539, 39.850361], [4.620467, 3.939329, 24.602191], [4.620467, 3.939329, 32.87269], [4.620467, 3.939329, 41.143189], [4.620423, 3.939395, 0.646414], [0.832222, 0.424172, 26.023402], [0.832222, 0.424172, 34.293901], [0.832222, 0.424172, 42.5644], [2.021866, 3.278172, 26.023402], [2.021866, 3.278172, 34.293901], [2.021866, 3.278172, 42.5644], [1.087621, 1.768539, 28.737441], [1.087621, 1.768539, 37.00794], [1.087621, 1.768539, 45.278439], [3.941621, 1.085329, 27.444612], [3.941621, 1.085329, 35.715111], [3.941621, 1.085329, 43.98561], [1.766467, 4.622539, 28.737441], [1.766467, 4.622539, 37.00794], [1.766467, 4.622539, 45.278439], [4.620467, 3.939329, 27.444612], [4.620467, 3.939329, 35.715111], [4.620467, 3.939329, 43.98561], [4.875866, 5.283696, 21.888152], [4.875866, 5.283696, 30.158651], [4.875866, 5.283696, 38.42915], [4.875866, 5.283696, 46.699649], [3.686222, 2.429696, 30.158651], [3.686222, 2.429696, 38.42915], [3.686222, 2.429696, 46.699649], [4.4e-05, 5.707934, 23.955777], [4.4e-05, 5.707934, 32.226276], [4.4e-05, 5.707934, 40.496775], [2.854044, 2.853934, 23.955777], [2.854044, 2.853934, 32.226276], [2.854044, 2.853934, 40.496775], [2.854, 2.854, 0.0], [4.4e-05, 5.707934, 28.091026], [4.4e-05, 5.707934, 36.361525], [4.4e-05, 5.707934, 44.632024], [2.854044, 2.853934, 28.091026], [2.854044, 2.853934, 36.361525], [2.854044, 2.853934, 44.632024], [2.963805, 5.408867, 26.023402], [2.963805, 5.408867, 34.293901], [2.963805, 5.408867, 42.5644], [5.598283, 2.554867, 26.023402], [5.598283, 2.554867, 34.293901], [5.598283, 2.554867, 42.5644], [2.744283, 0.299001, 21.888152], [2.744283, 0.299001, 30.158651], [2.744283, 0.299001, 38.42915], [2.744283, 0.299001, 46.699649], [0.109805, 3.153001, 30.158651], [0.109805, 3.153001, 38.42915], [0.109805, 3.153001, 46.699649]]}, "structure_after_relaxing_A": {"symbols": ["O", "O", "O", "O", "O", "O", "O", "O", "O", "O", "O", "O", "O", "O", "O", "O", "O", "O", "O", "O", "O", "O", "O", "O", "O", "O", "O", "O", "O", "O", "O", "O", "O", "Ta", "Ta", "Ta", "Nb", "Nb", "Nb", "Nb", "Nb", "Nb", "Nb", "Nb", "K", "K", "K", "K", "K", "K", "K", "K", "K", "K", "K", "O", "O", "O", "O", "O", "O", "O", "O", "O", "O", "O", "O", "O", "O", "O", "O", "O", "O", "O", "O", "O", "O", "O", "O", "O", "O", "O", "O", "O", "O", "O", "O", "O", "O", "O", "O", "O", "O", "O", "Lu", "Lu", "Lu", "Lu", "Lu", "Lu", "Lu", "Lu", "Lu", "Lu", "Lu", "Lu", "Lu", "Y", "Y", "Y", "Y", "Y", "Y", "Y", "Y", "Y", "Y", "Y", "Y", "Y"], "cell": [[5.708, 0.0, 0.0], [0.0, 5.708, 0.0], [4.4e-05, -6.6e-05, 48.767274]], "positions": [[1.084998, 1.515115, 48.20018], [1.424886, 1.424833, 7.959283], [1.390564, 1.419537, 15.890492], [4.283203, 1.424829, 7.959365], [4.249363, 1.442845, 15.953791], [1.575598, 4.539041, 48.097872], [1.424829, 4.283124, 7.959291], [1.3915, 4.29076, 15.881791], [4.283146, 4.283119, 7.959373], [4.242561, 4.278692, 15.945251], [0.130517, -0.012734, 1.878421], [9e-05, -9e-06, 9.948702], [0.084773, 5.686312, 17.90847], [2.725933, 2.843114, 2.087115], [2.853951, 2.853972, 9.947926], [2.714694, 2.86383, 17.906541], [1.398982, 1.369524, 4.022049], [1.427357, 1.42727, 11.93903], [1.388131, 1.417708, 20.114691], [4.267821, 1.402685, 3.954581], [4.280729, 1.42725, 11.938964], [4.221248, 1.3639, 19.670565], [1.385072, 4.273529, 4.022513], [1.427319, 4.280678, 11.93902], [1.621748, 4.45048, 20.204798], [4.269755, 4.254117, 3.958035], [4.280691, 4.280658, 11.938954], [4.377845, 4.208105, 19.714202], [5.683117, 5.695644, 5.96585], [5.707958, 5.707938, 13.929283], [2.84213, 2.843543, 5.989905], [2.854097, 2.853957, 13.930058], [3.247335, 2.633385, 21.714952], [-0.108856, -0.041267, -0.063949], [1.6e-05, 5.707976, 7.959328], [0.115275, 5.712954, 15.923368], [2.854016, 2.853976, 7.959328], [2.957755, 2.864017, 15.920433], [0.152962, 5.676963, 4.006023], [2.4e-05, 5.707964, 11.938992], [-0.082961, 5.884989, 19.920348], [3.01256, 2.825204, 3.961962], [2.854024, 2.853964, 11.938992], [2.913248, 3.064, 19.902296], [2.876534, 5.654516, 2.083349], [2.853933, 5.707886, 9.952326], [2.847881, 5.751375, 17.855761], [0.060133, 2.78022, 2.071707], [0.00011, 2.853886, 9.952272], [0.040814, 2.879049, 17.859257], [2.893599, -0.013191, 5.991261], [2.854115, 4.3e-05, 13.925658], [5.745033, 2.839616, 5.993157], [5.707938, 2.854043, 13.925712], [5.753421, 3.050389, 21.894607], [1.422026, 1.540376, 23.275033], [1.087621, 1.768539, 31.579862], [1.078395, 1.7793, 39.853065], [4.186424, 1.181261, 24.540964], [3.941621, 1.085329, 32.87269], [3.949221, 1.118717, 41.147999], [3.971134, 0.9284, -0.001175], [2.075333, 4.729884, 23.424622], [1.766467, 4.622539, 31.579862], [1.733992, 4.614453, 39.821307], [4.677496, 3.982455, 24.616956], [4.620467, 3.939329, 32.87269], [4.564587, 4.002237, 41.211734], [4.755665, 3.902032, 0.020129], [0.931653, 0.422371, 26.029403], [0.832222, 0.424172, 34.293901], [0.877312, 0.466165, 42.541681], [2.038533, 3.28708, 26.001341], [2.021866, 3.278172, 34.293901], [2.006035, 3.300538, 42.550415], [1.117615, 1.753611, 28.740285], [1.087621, 1.768539, 37.00794], [1.112306, 1.806295, 45.354862], [4.013958, 1.131691, 27.353248], [3.941621, 1.085329, 35.715111], [4.052499, 1.156839, 43.938225], [1.743391, 4.581373, 28.785951], [1.766467, 4.622539, 37.00794], [1.986497, 4.788624, 45.103528], [4.606204, 3.976666, 27.413362], [4.620467, 3.939329, 35.715111], [4.70706, 3.926424, 44.086514], [5.119741, 5.696273, 21.783279], [4.876698, 5.286853, 30.148734], [4.875866, 5.283696, 38.42915], [5.040801, 5.385755, 46.666008], [3.696385, 2.424527, 30.145202], [3.686222, 2.429696, 38.42915], [3.575807, 2.491047, 46.625822], [0.190333, 5.657918, 23.989772], [4.4e-05, 5.707934, 32.226276], [-0.002179, 5.721056, 40.495296], [2.872061, 2.857247, 24.008065], [2.854044, 2.853934, 32.226276], [2.839046, 2.870822, 40.499159], [2.877576, 2.873979, -0.064144], [0.036599, 5.703939, 28.074194], [4.4e-05, 5.707934, 36.361525], [0.093998, 5.728278, 44.585813], [2.864221, 2.861653, 28.071903], [2.854044, 2.853934, 36.361525], [2.830684, 2.867483, 44.578574], [3.088057, 5.422408, 25.894966], [2.963805, 5.408867, 34.293901], [2.9921, 5.430728, 42.606818], [5.58689, 2.535493, 26.030994], [5.598283, 2.554867, 34.293901], [5.565808, 2.564273, 42.562838], [2.748749, 0.378235, 21.892087], [2.744233, 0.29517, 30.163567], [2.744283, 0.299001, 38.42915], [2.769289, 0.329566, 46.726786], [0.128616, 3.156968, 30.150886], [0.109805, 3.153001, 38.42915], [-0.023897, 3.124459, 46.7378]]}}, "run_times": ["r²SCAN relaxation of a strained layer in the DFT code, 4 runs (20 atoms): 43 to 68 s each on 16 vCPUs (AMD EPYC, Intel Xeon).", "r²SCAN bands and permittivity of a strained layer in the DFT code, 2 runs (20 atoms): 166 to 204 s each on 16 vCPUs (AMD EPYC, Intel Xeon).", "r²SCAN, HSE06, dielectric-dependent hybrid and spin–orbit levels of a strained layer in the DFT code, 2 runs (20 atoms): 204 to 245 s each on 16 vCPUs (AMD EPYC, Intel Xeon).", "r²SCAN relaxation of the superlattice (120 atoms): 437 s on 16 vCPUs (AMD EPYC).", "r²SCAN levels of a strained layer in the DFT code, without and with spin–orbit coupling (20 atoms): 12 s on 32 vCPUs (AMD EPYC).", "dielectric-dependent hybrid levels of a strained layer in the DFT code, without and with spin–orbit coupling (20 atoms): 34 s on 32 vCPUs (AMD EPYC)."]}